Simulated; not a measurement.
{"formula": "Ag2VO2(AsO4)", "space_group": "P-1", "property": "surface energy and band edges", "of": {"face": "(0 1 -1)", "termination": "Ag, with O at 0.27 Å, Ag at 0.55 Å and O at 0.95 Å beneath it as cut"}, "method": {"name": "r²SCAN on a slab", "program": "dft"}, "notes": ["The slab is bare and stoichiometric. A learned potential (PET-OMat) chose its cut and starting positions, from which r²SCAN relaxed it.", "The remaining notes are on the crystal's structure and ground state.", "r²SCAN puts Cu's and Ag's filled d levels too high, so such a compound's gap is typically 0.8 to 1.5 eV too narrow, and can close."], "caution": "Some of these results are doubtful; see the notes after them.", "structure": {"cell": {"a": 6.424, "b": 6.376, "c": 7.098, "alpha": 92.69, "beta": 115.85, "gamma": 89.47}, "sites": [["Ag", "2i", 0.1098, 0.3851, 0.2106], ["Ag", "2i", 0.3136, 0.5956, 0.6514], ["V", "2i", 0.1196, 0.08, 0.7296], ["As", "2i", 0.3461, 0.8504, 0.1906], ["O", "2i", 0.0022, 0.7952, 0.4999], ["O", "2i", 0.1653, 0.9966, 0.2579], ["O", "2i", 0.2103, 0.2685, 0.9083], ["O", "2i", 0.2259, 0.8114, 0.926], ["O", "2i", 0.3963, 0.6191, 0.3075], ["O", "2i", 0.4075, 0.0053, 0.7201]], "relaxed_in": "r²SCAN", "starting_structure": "a calculated one from the Materials Project", "slab": {"atoms": 60, "thickness_A": 13.9, "surface_cell": {"a": 6.42, "b": 9.32, "gamma": 71.0}}}, "values": {"surface_energy_J_per_m2": null, "ionisation_energy_eV": null, "electron_affinity_eV": null}, "ground_state": {"method": "r²SCAN", "program": "dft", "energy_above_hull_meV_per_atom": 1, "magnetic_order": "none"}, "notes_on_the_results": {"notes": ["More than 3.5 Å below the face, neighbouring atoms move 0.6 Å against each other as the slab relaxes, so it may no longer be a piece of this crystal. So its figures are unreliable, and none is given as a value.", "The cut breaks 7.1 Ag–O (2.23 to 2.52 Å) and 3.5 V–O (2.17 Å) bonds per nm², besides 10.6 Ag–O (2.66 to 2.75 Å) contacts, for the two new faces together.", "The remaining notes are on the crystal's structure and ground state.", "The crystal's relaxation moved far from the starting structure."], "on_the_method": {"known_error": "None applies, since it gives no value."}}, "run_times": {"this_property": ["The learned potential PET-OMat, first guess at the structure, which DFT may not use (20 atoms): 11 s on 4 vCPUs (AMD EPYC).", "The learned potential PET-OMat, screening and relaxations of candidate slabs, 3 runs (at most 128 atoms): from 2.6 min (1 face) to 18 min (16 faces) on 16 vCPUs, summing to 28 min.", "r²SCAN relaxation in a fixed cell (60 atoms, 6 k-points, cell with vacuum, 8 steps): 81 s on 4 vCPUs (Intel Xeon 6975P-C).", "r²SCAN single point (60 atoms, 12 k-points, cell with vacuum): 3 s on one H100 GPU.", "r²SCAN single point, 2 runs (20 atoms, 72 k-points): 23 to 33 s each on 4 vCPUs (Intel Xeon).", "r²SCAN single point (20 atoms, 4×4×4 k-mesh): 18 s on 16 vCPUs (Intel Xeon).", "r²SCAN relaxation in a fixed cell, 3 runs (cell with vacuum): from 32 s (40 atoms, 9 k-points, 9 steps) to 43 s (60 atoms, 9 k-points, 10 steps) on 16 vCPUs (AMD EPYC), summing to 1.9 min.", "r²SCAN single point, 3 runs (cell with vacuum): from 24 s (40 atoms, 16 k-points) to 40 s (60 atoms, 16 k-points) on 16 vCPUs (AMD EPYC), summing to 93 s.", "r²SCAN single point (40 atoms, 4 k-points, cell with vacuum): 28 s on 4 vCPUs (AMD EPYC).", "r²SCAN single point with band energies (60 atoms, 16 k-points, bands at 20 k-points, cell with vacuum): 57 s on 16 vCPUs (AMD EPYC).", "r²SCAN single point with band energies, 2 runs (20 atoms, 36 k-points, bands at 1 k-point): 14 to 15 s each on 4 vCPUs (AMD EPYC).", "HSE06 single point with band energies (20 atoms, 36 k-points, bands at 8 k-points): 34 s on 16 vCPUs (AMD EPYC).", "HSE06 single point (40 atoms, 4 k-points, cell with vacuum): 34 s on 16 vCPUs (AMD EPYC).", "Together these used 9.3 vCPU-hours and 3 s of an H100.", "These runs were for 3 cuts of its faces together."]}}